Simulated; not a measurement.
{"material": "monolayer WSe₂ on Zr(0001)", "family": "contacts to monolayer semiconductors", "design": {"channel": "WSe2", "contact": "Zr", "face": null}, "system": "monolayer WSe₂ on Zr(0001)", "channel": "WSe₂", "contact": "Zr", "contact_structure": "hcp", "contact_face": "(0001)", "method": "One unstrained sheet on a slab of the contact, relaxed in r²SCAN+rVV10 by our DFT code, with 0.1 eV of Gaussian smearing, from a structure that the learned potential PET-MAD had chosen and relaxed. The free sheet's HSE06 band edges, with spin–orbit shifts from r²SCAN in VASP, are placed by the electrostatic potential at the sheet's innermost atoms. The values are the cells' weighted mean.", "check_against_measurements": {"summary": "Against published spectra of 18 monolayers on clean conductors (such as those of Bruix et al.), hole barriers were 0.20 eV off (root mean square, and 0.64 at worst), and the change from one channel to another 0.13 eV off, while three monolayer transistors' electron barriers (Xing et al. and Liu et al.) were 0.16 to 0.63 eV under the calculated ones. The change from one contact to another is much less sure: in those spectra it was 0.23 eV off, no better than predicting no change (0.20), and in devices, mostly of thicker flakes that were calculated as one sheet, it was 0.34 eV off against 0.42, a gain that rests on one laboratory's series, with only 5 of 14 large calculated changes measured at half their size or more. One more measured contact gave no result, as its relaxation didn't settle. A later comparison, with one spectrum each of MoSSe, WSSe, PtTe₂, phosphorene, arsenene and PbI₂ (such as that of Sakano et al.), was worse: their hole barriers were 0.38 eV off (0.73 for phosphorene), and a change of channel 0.41 eV, against 0.73 for predicting none. Beyond those, only the dichalcogenides of Mo and W, PtSe₂, InSe and GaSe were compared. The other properties, the metallic compounds and most of the other contacts weren't.", "properties": {"electron barrier": {"bar": "missed, with an error of 0.23 eV in a change of contact in spectra, against 0.20 for predicting no change, though it met the bar in devices and, over all the spectra, for a change of channel", "least_change_taken_as_resolved": "0.45 eV"}, "hole barrier": {"bar": "missed, with an error of 0.23 eV in a change of contact in spectra, against 0.20 for predicting no change, though it met the bar in devices and, over all the spectra, for a change of channel", "least_change_taken_as_resolved": "0.45 eV"}}, "failed": {"a barrier's change between two contacts, against spectra": "an error in a change of 0.23 eV, against a bar of 0.40 and 0.20 for predicting no change, though it beat that against devices"}}, "limits": "This is an ideal, clean and static contact to an undoped sheet, unlike a metal that is evaporated straight onto one. The free sheet's edges are moved rigidly, which leaves out the contact's screening of the gap and the mixing of their states. Barriers read from transistors can be far lower. Only pure Fe, Co and Ni have spin, and no charge density wave is looked for, though a contact's free top layer can relax into one. The sheet can shift one thin slab's work function by up to about 0.3 eV.", "caution": "Some of these results are doubtful; see the notes after them.", "definitions": "The electron barrier is the sheet's conduction edge less the Fermi level, and the hole barrier the Fermi level less its valence edge. The spacing is between the two facing planes of atoms. The work of separation parts the two without letting either relax.", "free_sheet": {"structure": "2H", "lattice_A": [3.299, 3.299], "ionisation_energy_eV": 5.229, "electron_affinity_eV": 3.48}, "values": {"electron_barrier_eV": 0.594, "hole_barrier_eV": 1.155, "work_function_of_slab_underside_eV": 4.323, "vacuum_level_change_on_adding_sheet_eV": -0.285, "rigid_work_of_separation_J_per_m2": 1.985, "spacing_between_outer_planes_A": 2.036}, "cells": [{"contact_thickness": "4 planes", "contact_strains": [0.0202, 0.0202], "area_A2": 9.42, "weight": 0.5, "values": {"electron_barrier_eV": 0.599, "hole_barrier_eV": 1.151, "work_function_of_slab_underside_eV": 4.325, "vacuum_level_change_on_adding_sheet_eV": -0.285, "rigid_work_of_separation_J_per_m2": 1.988, "spacing_between_outer_planes_A": 2.027}, "largest_force_eV_per_A": 0.01, "structure_from_learned_potential": {"cell_A": [[3.299, 0.0, 0.0], [-1.649, 2.857, 0.0], [0.0, 0.0, 27.005]], "symbols": ["W", "Se", "Se", "Zr", "Zr", "Zr", "Zr"], "positions_A": [[1.664, 2.839, 18.337], [1.664, 4.743, 20.005], [1.666, 4.746, 16.605], [0.016, -0.012, 14.56], [0.0, 1.904, 12.031], [0.0, 0.0, 9.404], [0.0, 1.904, 7.0]]}, "structure_after_dft": {"cell_A": [[3.299, 0.0, 0.0], [-1.649, 2.857, 0.0], [0.0, 0.0, 27.005]], "symbols": ["W", "Se", "Se", "Zr", "Zr", "Zr", "Zr"], "positions_A": [[1.652, 2.856, 18.314], [1.652, 4.76, 19.972], [1.652, 4.76, 16.558], [0.002, -0.001, 14.531], [0.0, 1.904, 12.052], [0.0, 0.0, 9.442], [0.0, 1.904, 7.05]]}}, {"contact_thickness": "5 planes", "contact_strains": [0.0202, 0.0202], "area_A2": 9.42, "weight": 0.5, "values": {"electron_barrier_eV": 0.589, "hole_barrier_eV": 1.16, "work_function_of_slab_underside_eV": 4.32, "vacuum_level_change_on_adding_sheet_eV": -0.285, "rigid_work_of_separation_J_per_m2": 1.981, "spacing_between_outer_planes_A": 2.044}, "largest_force_eV_per_A": 0.003, "structure_from_learned_potential": {"cell_A": [[3.299, 0.0, 0.0], [-1.649, 2.857, 0.0], [0.0, 0.0, 29.564]], "symbols": ["W", "Se", "Se", "Zr", "Zr", "Zr", "Zr", "Zr"], "positions_A": [[1.663, 2.84, 20.896], [1.664, 4.744, 22.564], [1.665, 4.747, 19.164], [0.015, -0.012, 17.121], [0.0, 1.904, 14.581], [0.0, 0.0, 12.012], [0.0, 1.904, 9.406], [0.0, 0.0, 7.0]]}, "structure_after_dft": {"cell_A": [[3.299, 0.0, 0.0], [-1.649, 2.857, 0.0], [0.0, 0.0, 29.564]], "symbols": ["W", "Se", "Se", "Zr", "Zr", "Zr", "Zr", "Zr"], "positions_A": [[1.652, 2.856, 20.863], [1.652, 4.761, 22.524], [1.652, 4.761, 19.114], [0.002, -0.0, 17.07], [0.0, 1.904, 14.589], [0.0, 0.0, 12.042], [0.0, 1.904, 9.453], [0.0, 0.0, 7.064]]}}], "notes_on_the_results": {"notes": ["the sheet is chemically bound, by over 1 J/m², so mixed states may lie in its gap, and the barriers only say where the free sheet's edges would lie"]}, "run_times": ["starting structure from the learned potential PET-MAD, 2 runs (7 to 8 atoms): 21 to 26 s each on 16 vCPUs (AMD EPYC, Intel Xeon).", "r²SCAN+rVV10 relaxation in our DFT code, 2 runs (7 to 8 atoms): 21 to 36 s each on 16 vCPUs (AMD EPYC, Intel Xeon).", "r²SCAN+rVV10 single point in our DFT code, 2 runs (7 to 8 atoms): 28 to 41 s each on 16 vCPUs (AMD EPYC, Intel Xeon).", "r²SCAN+rVV10 single points on the whole and its two parts in our DFT code, 2 runs (7 to 8 atoms): 32 to 40 s each on 16 vCPUs (AMD EPYC, Intel Xeon)."]}